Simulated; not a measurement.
{"molecule": "TiH", "what": "The cross section and rate for the ionisation of titanium monohydride by electrons, with its polarisability, in the gas", "formula": "HTi", "about": "Each species is calculated as one molecule in vacuum, in its lowest form found. Molecules are chosen to fill series, and some have never been made.", "series": ["The ions of MH, in the gas", "The ions of TiX, in the gas", "The ions of TiHₙ, in the gas", "The ions of TiHFₙ, in the gas", "The ions of TiHClₙ, in the gas"], "method": {"structure": "The lowest form found of the neutral, a quartet, from starts that the learned potential OrbMol-v2 proposed. It was relaxed in ωB97X-D3(BJ), in PySCF.", "cross_section": "The binary-encounter-Bethe (BEB) model of Kim and Rudd (Phys. Rev. A 50, 3954), a formula with no fitted constant, on the binding and kinetic energies of Hartree–Fock orbitals from PySCF 2.15.1. Those are in def2-TZVP. The level with the largest share (85%) of the orbital that ωB97X-D3(BJ)'s ion lacks is moved to ωB97M-V's vertical ionisation energy, as is any that lies above that, and the others keep Hartree–Fock's energies, which are often too deep. The rates depend strongly on those levels, so they're rougher than the peak. It's the total over all the ions that a collision gives, but leaves out excitation followed by autoionisation. Orbitals of like energies are listed together. Atoms beyond Ne have that basis uncontracted, and SBKJC core potentials, after Huo and Kim (Chem. Phys. Lett. 319, 576). Ionisation from those cores is left out.", "on_G₀W₀'s_levels": "The same sum, on ωB97X-D3(BJ)'s orbitals in that basis, with their binding energies from PySCF's G₀W₀ (density-fitted, by analytic continuation), and with no level moved. Each estimates a band of the photoelectron spectrum, without spin–orbit coupling, though beyond about 20 eV a real band often breaks up into satellites. Levels that DFT puts deeper than 40 eV only keep DFT's energies, and are marked so. A level's make-up is Löwdin's, in the free atoms' orbitals. Each spin has levels of its own, which only roughly stand for the ion's multiplets.", "dipole_and_polarisability": "ωB97M-V without its VV10 term, in PySCF, with all electrons in x2c-TZVPPall and diffuse functions. The polarisability is the electronic part alone, from the dipole in small static fields."}, "checks_against_measurements": ["On 1 measured peak cross section of a transition metal's compound, BEB on Hartree–Fock's levels is off by 0.30 Å² (2.0%), but that is too few to judge. BEB on G₀W₀'s levels is off by 9.7%.", "The rates, and the cross sections away from the peak, aren't checked.", "On 23 measured first photoelectron bands of transition metals' compounds (mostly closed shells), G₀W₀ is off by a mean of 0.25 eV (2.6%) and at most 0.7 eV, which passes the limit of 5% that was set beforehand. Their deeper levels aren't checked.", "On 16 measured polarisabilities (of hydrides, halides, three metallocenes and OsO4), ωB97M-V is off by a mean of 0.31 Å³ (3.6%), which passes the limit of 6% that was set beforehand, as do its trends. It had no case like this one, so this counts as unchecked."], "vertical_ionisation_energy_eV": {"ωB97M-V": 6.52, "PBE0-D3(BJ)": 6.71, "r²SCAN-D4": 6.87, "B2GP-PLYP-D3(BJ)": 6.53, "CCSD(T)": 6.57}, "Hartree–Fock_orbitals_[binding_eV,kinetic_eV,electrons]": [[6.3, 12.1, 1, "moved to the ionisation energy"], [9.6, 15.1, 1], [10.5, 16.3, 1], [11.1, 101.3, 2], [45.9, 64.9, 3], [50.6, 65.0, 3], [76.4, 36.7, 1], [80.2, 36.8, 1]], "BEB_cross_section_Å²": {"8 eV": 0.481, "10 eV": 1.1, "12 eV": 1.92, "15 eV": 3.03, "20 eV": 4.23, "30 eV": 5.25, "50 eV": 5.52, "70 eV": 5.33, "100 eV": 4.88, "200 eV": 3.68, "500 eV": 2.13, "1000 eV": 1.29}, "its_peak": {"eV": 44, "Å²": 5.54}, "BEB_rate_coefficient_for_Maxwellian_electrons_m³_per_s": {"kT = 2 eV": {"value": 1.3e-15, "with_the_methods'_highest_and_lowest_ionisation_energies": [1e-15, 1.3e-15]}, "kT = 3 eV": {"value": 5.5e-15, "with_the_methods'_highest_and_lowest_ionisation_energies": [4.7e-15, 5.5e-15]}, "kT = 5 eV": {"value": 2e-14, "with_the_methods'_highest_and_lowest_ionisation_energies": [1.8e-14, 2e-14]}, "kT = 10 eV": {"value": 6.5e-14, "with_the_methods'_highest_and_lowest_ionisation_energies": [6.1e-14, 6.5e-14]}}, "on_G₀W₀'s_levels": {"G₀W₀_levels_[binding_eV,kinetic_eV,electrons,make-up]": [[6.5, 27.2, 1, "70% Ti 4s, 23% Ti 3d"], [7.5, 97.2, 2, "96% Ti 3d"], [9.3, 17.5, 1, "68% H 1s"], [9.7, 22.1, 1, "63% H 1s"], [40.7, 64.3, 3, "100% Ti 3p", "DFT's"], [43.0, 64.6, 3, "100% Ti 3p", "DFT's"], [66.0, 36.4, 1, "99% Ti 3s", "DFT's"], [68.1, 36.6, 1, "100% Ti 3s", "DFT's"]], "BEB_cross_section_Å²": {"8 eV": 0.346, "10 eV": 1.07, "12 eV": 1.99, "15 eV": 3.11, "20 eV": 4.35, "30 eV": 5.52, "50 eV": 6.05, "70 eV": 5.99, "100 eV": 5.62, "200 eV": 4.34, "500 eV": 2.55, "1000 eV": 1.55}, "its_peak": {"eV": 56, "Å²": 6.07}, "BEB_rate_coefficient_for_Maxwellian_electrons_m³_per_s": {"kT = 2 eV": 1.2e-15, "kT = 3 eV": 5.4e-15, "kT = 5 eV": 2.1e-14, "kT = 10 eV": 6.8e-14}, "agreement": "Its first level, at 6.54 eV, is within 1% of ωB97M-V's vertical ionisation energy. Its peak is 10% above that on Hartree–Fock's levels, and its rate at kT = 3 eV is 2% below theirs."}, "in_ωB97M-V": {"dipole_moment_D": 2.78, "mean_polarisability_Å³": 15.3}, "atoms_in_ωB97X-D3(BJ)_Å": "Ti 0.000 0.000 0.000; H 0.461 0.566 1.617", "run_times": ["ωB97X-D3(BJ) relaxations of a neutral species, with its vibrations, and its single points in four functionals and with spin–orbit coupling, and its ions at that structure, its Hartree–Fock orbitals and its dipole in small fields, in PySCF (2 atoms): 298 s on 4 vCPUs (AMD EPYC).", "ωB97X-D3(BJ) single points of a neutral and its cation, with the neutral's Hartree–Fock orbitals and G0W0 levels, in PySCF (2 atoms): 29 s on 4 vCPUs (Intel Xeon)."]}